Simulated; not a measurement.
{"formula": "BaCa2Ga", "space_group": "Cmcm", "property": "Bader charges", "method": {"name": "r²SCAN, with Bader's analysis of the density", "program": "our DFT code", "known_error": "In our tests on over 100 crystals, our DFT code's and VASP's mean charges of an element differed by 0.01 e in the median, and by about 0.3 e at most, in perchlorates, where our DFT code's match a calculation with all the electrons."}, "notes": ["A Bader charge is not an oxidation state: in a salt it's usually smaller, and in an alloy it also counts how the atoms share the space.", "Our own script averages the atoms' charges, and gives any maximum of the density on a bond between two like atoms of a non-metal or metalloid to those atoms.", "Electrons between the atoms, as in an electride, count as an atom's unless the density has a maximum there."], "caution": "The crystal's structure or ground state is in some doubt; see the notes after the results.", "values": {"mean_charges_e": {"Ba": 0.94, "Ca": 0.94, "Ga": -2.83}, "mean_basin_volumes_Å3": {"Ba": 38.6, "Ca": 25.6, "Ga": 61.4}}, "structure": {"cell": {"a": 5.309, "b": 13.284, "c": 8.57}, "sites": [["Ba", "4c", 0, 0.0543, 0.25], ["Ca", "8f", 0, 0.3353, 0.0475], ["Ga", "4c", 0, 0.7946, 0.25]], "relaxed_in": "r²SCAN", "starting_structure": "a calculated one from the Alexandria database"}, "ground_state": {"method": "r²SCAN", "program": "our DFT code", "energy_above_hull_meV_per_atom": 12, "magnetic_order": "ferromagnetic", "kind_of_order_is_decided_in_this_method": false}, "notes_on_the_results": {"notes": ["The remaining notes are on the crystal's structure and ground state.", "The magnetic order is undecided, since a rougher run with opposed spins, which are slight within the atomic spheres, ended near or below parallel spins and wasn't followed up. DFT often gives a metal weak moments that the real one lacks, so this one's may not be real."]}, "run_times": {"this_property": ["Our DFT code, r²SCAN single point with Bader charges (8 atoms, 288 k-points, spin-polarised): 30 s on 16 vCPUs (AMD EPYC)."]}}